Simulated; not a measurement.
{"formula": "Ni2ZnGe", "space_group": "Fm-3m", "property": "optical response and colour of a metal", "method": {"name": "r²SCAN", "program": "dft", "known_error": "In our tests on 21 metals, its reflectance near 633 nm missed the measured one by 4 percentage points in the median, but by 19 to 28 in copper, TiN and AuAl₂, and in an earlier test by 38 in VN."}, "notes": ["The spectrum is that of independent particles, without local fields or spin–orbit coupling. The free electrons' damping isn't calculated, but taken as 0.1 eV. The transitions between bands are smeared by 0.1 eV, and their lifetimes, which would smooth peaks and dips, are left out.", "A reflectance is a flat surface's at normal incidence, and the colour is that of its mirror reflection in daylight. They and ε are means over polarisations. The film is free-standing and has that mean ε, and the sunlight is AM1.5G. The sphere is far smaller than the wavelength, and a value for a range is a mean over photon energy. The dip is the lowest clear local minimum from 390 to 750 nm, and its place is only rough.", "The lowest plasmon is taken as the first energy at which ε₁ rises through zero with an ε₂ under 2, or under 5 if that zero is sharp. The strongest peak of energy loss can lie far higher. Over 8 eV ε₁ often grazes zero, so the plasmon can be many eV wide, and another zero could have counted. Its energy hasn't been tested against measurement."], "values": {"unscreened_plasma_energy_of_free_electrons_eV": 6.96, "lowest_plasmon_eV": 19.2, "interband_onset_eV": null, "reflectance_percent": {"450 nm": 48, "550 nm": 42, "633 nm": 36, "650 nm": 37}, "permittivity_at_633_nm": {"ε1": 2.5, "ε2": 9.1}, "dip_in_reflectance": {"wavelength_nm": 630, "reflectance_percent": 36}, "interband_ε2": {"0.5 eV": 6.1, "0.75 eV": 2.6, "1 eV": 2.7, "1.25 eV": 4.5, "1.5 eV": 5.9, "2 eV": 8.8, "3 eV": 7.7, "5 eV": 7.1}, "colour_CIELAB": {"L*": 71, "a*": -5, "b*": -6, "C*": 8}, "sunlight_absorbed_by_an_opaque_piece_percent": 41, "daylight_through_a_10_nm_film_percent": 34, "absorption_of_a_small_sphere_in_water_um2_per_um3": {"400 to 700 nm": 20, "700 to 1350 nm": 11}, "mean_interband_ε2_from_800_to_2500_nm": 3.9}, "structure": {"cell": {"a": 5.736}, "sites": [["Ni", "8c", 0.25, 0.25, 0.25], ["Zn", "4a", 0, 0, 0], ["Ge", "4b", 0.5, 0.5, 0.5]], "relaxed_in": "r²SCAN", "starting_structure": "a calculated one from the Materials Project"}, "ground_state": {"method": "r²SCAN", "program": "dft", "energy_above_hull_meV_per_atom": 49, "magnetic_order": "none"}, "notes_on_the_results": {"notes": ["The mean ε₁ first rises through zero at 1.81 eV, but with an ε₂ of 8.6 that is too damped to count as a plasmon. The lowest zero that is sharp, or has little loss, is the plasmon at 19.20 eV.", "Up to 8 eV, the mean ε₂ of the transitions between bands has local peaks of 15 at 2.4 eV, 14 at 4.1 eV and 22 at 5.8 eV. It is already over 1 at 0.3 eV, the lowest energy that is looked at, so no onset is given. A clear window, in which it stays under 1 just above the plasmon, is looked for only where the plasmon lies under 5 eV.", "Between 0.5 and 5 eV, a small sphere of it in water absorbs with its most prominent peak at 4.84 eV, where its cross-section for each volume is 50 μm² per μm³ and ε is 0.63 + 8.2i. The sphere's plasmon needs ε₁ near −3.5 and a small ε₂."]}, "run_times": {"this_property": ["r²SCAN single point with independent-particle optics (4 atoms, 11×11×11 k-mesh, 27 empty bands): 66 s on 4 vCPUs (AMD EPYC)."]}}